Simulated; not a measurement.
{"formula": "Ba2Ag4AuGa3", "space_group": "P-4m2", "property": "relaxed structure and formation energy", "method": {"name": "r²SCAN", "program": "dft", "known_error": "On alloys and other crystals with few anions or none in our tests, it missed measured formation enthalpies by 0.05 eV per atom and volumes by 1.5% on average. Its competing phases and elements may have used any of our builds. Put on one zero, their energies agreed within 0.13 meV per atom in nine of ten, but about one magnetic run in fifty ended in another state."}, "notes": ["A learned potential took the relaxation's first steps, and DFT finished it. No distortion of lower symmetry was looked for, except any that an order of spins or orbitals brings, so the crystal may be unstable against one.", "The values with spin–orbit coupling rest on a further run, with no atom moved. All the others leave it out.", "The hull is built from a list of measured and predicted phases of these elements, in the same method. Most of those were relaxed by a learned potential and then loosely by DFT, which in a few left the potential's cell as it was.", "In our tests the cohesive energies of 22 transition metals missed by 0.4 eV per atom on average, and a compound carries its elements' errors in proportion.", "The states at the Fermi level are averaged over about 0.1 eV.", "A label such as Ag1 counts that element's sites, in the structure's order.", "The formation energy is relative to bcc Ba, fcc Ag, fcc Au and α-Ga.", "Our list of phases has no other structure of this formula, so none was compared."], "structure": {"cell": {"a": 4.752, "c": 10.532}, "sites": [["Ba", "2g", 0, 0.5, 0.2573], ["Ag", "1a", 0, 0, 0], ["Ag", "1b", 0.5, 0.5, 0], ["Ag", "2g", 0, 0.5, 0.6362], ["Au", "1c", 0.5, 0.5, 0.5], ["Ga", "1d", 0, 0, 0.5], ["Ga", "2g", 0, 0.5, 0.8882]], "relaxed_in": "r²SCAN", "before_relaxation": {"source": "a calculated one from the Alexandria database", "space_group": "P-4m2", "cell": {"a": 4.704, "c": 11.072}, "sites": [["Ba", "2g", 0, 0.5, 0.2551], ["Ag", "1a", 0, 0, 0], ["Ag", "1b", 0.5, 0.5, 0], ["Ag", "2g", 0, 0.5, 0.6403], ["Au", "1c", 0.5, 0.5, 0.5], ["Ga", "1d", 0, 0, 0.5], ["Ga", "2g", 0, 0.5, 0.8833]]}}, "values": {"formation_energy_eV_per_atom": -0.316, "energy_above_hull_meV_per_atom": 84, "cohesive_energy_eV_per_atom": 3.06, "band_gap_eV": 0.0, "states_at_fermi_level_per_eV_per_atom": 0.56, "unenhanced_sommerfeld_coefficient_mJ_per_K2_per_mol_of_atoms": 1.33, "density_g_per_cm3": 7.77, "volume_Å3_per_atom": 23.78, "magnetic_order": "none", "formation_energy_with_spin_orbit_eV_per_atom": -0.314, "band_gap_with_spin_orbit_eV": 0.0, "states_at_fermi_level_with_spin_orbit_per_eV_per_atom": 0.56, "dimensions_of_bonding": 3, "is_polar": false, "nearest_neighbours_Å": {"Ag–Ga": 2.65, "Ag–Au": 2.78, "Ba–Au": 3.49}, "neighbours": {"Ba": "2 Au at 3.49 Å, 7 Ga (2 at 3.49, 4 at 3.69 and 1 at 3.89 Å) and 8 Ag (4 at 3.54 and 4 at 3.60 Å)", "Ag1 and Ag2": "4 Ga at 2.65 Å, 4 Ag at 3.36 Å and 4 Ba at 3.60 Å", "Ag3": "3 Ga (1 at 2.65 and 2 at 2.78 Å), 2 Au at 2.78 Å and 4 Ba at 3.54 Å", "Au": "4 Ag at 2.78 Å, 4 Ga at 3.36 Å and 4 Ba at 3.49 Å", "Ga1": "4 Ag at 2.78 Å, 4 Au at 3.36 Å and 4 Ba at 3.49 Å", "Ga2": "5 Ag at 2.65 Å and 5 Ba (4 at 3.69 and 1 at 3.89 Å)"}, "lowest_mixture_of_other_formulas": [{"formula": "BaAgGa3", "space_group": "Cmcm", "share_of_atoms": 0.333, "formation_energy_eV_per_atom": -0.433, "structure_is_by_analogy": true}, {"formula": "BaAuGa", "space_group": "P2_13", "share_of_atoms": 0.3, "formation_energy_eV_per_atom": -0.738, "structure_is_from": "OQMD"}, {"formula": "BaAg13", "space_group": "Fm-3c", "share_of_atoms": 0.292, "formation_energy_eV_per_atom": -0.075, "structure_is_by_analogy": true}, {"formula": "BaAg5", "space_group": "P6/mmm", "share_of_atoms": 0.075, "formation_energy_eV_per_atom": -0.164, "structure_is_from": "the Materials Project"}], "energy_above_that_mixture_meV_per_atom": 84}, "notes_on_the_results": {"notes": ["No lower state came from starting with parallel spins."]}, "run_times": {"relaxation_and_ground_state": ["The learned potential PET-MAD, first guess at the structure, which DFT may not use (10 atoms): 10 s on 4 vCPUs (Intel Xeon).", "r²SCAN single point, 5 runs (10 atoms): from 8 s (128 k-points, light settings) to 19 s (128 k-points, spin-polarised, light settings) on 4 vCPUs (AMD EPYC), summing to 73 s.", "r²SCAN relaxation, 2 runs (10 atoms, 5 steps): 14 s (192 k-points) and 18 s (384 k-points) on 16 vCPUs (AMD EPYC).", "r²SCAN single point with band energies (10 atoms, 192 k-points, bands at 121 k-points): 19 s on 16 vCPUs (AMD EPYC).", "r²SCAN single point with density of states (10 atoms, 72 k-points, 576-point k-mesh for the density of states): 27 s on 4 vCPUs (AMD EPYC).", "r²SCAN+SOC single point with density of states (10 atoms, 72 k-points, 576-point k-mesh for the density of states): 33 s on 16 vCPUs (AMD EPYC).", "Together these used 30 vCPU-minutes."]}}